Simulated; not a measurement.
{"formula": "Sr2In3Ga5", "space_group": "P-4m2", "property": "orbital make-up of the electronic states", "method": {"name": "r²SCAN, with Löwdin's projections of the states", "program": "our DFT code", "known_error": "In our tests on 61 crystals, our DFT code and VASP agreed within 0.05 eV on a centre and 1 point on a share nine times in ten, but another choice of orbitals often changes a share by 10 to 60% of itself, and typically moves a centre by 0.1 eV, or by 0.3 for an early metal's d and 0.7 for a metal's p."}, "notes": ["Our DFT code projects the states on free atoms' orbitals, made orthogonal by Löwdin's method, and our own script averages over energy, so counts and shares are approximate.", "A shell's centre is the mean energy of the middle 80% of its filled states, over all its element's atoms, and its marks are the means around their 10% and 90% points. Its count includes its share of the bonds, so a formally empty shell has one too.", "Energies are from the Fermi level, and states are counted down to −17 eV. A shell may have gaps between its marks, so its centre is a mean and needn't be a level. Weight in a distant band can pull a mark far out, and the centre too.", "Densities of states are of both spins, and are converged to about 5%, except beside narrow peaks and in dips. Those at the Fermi level are averaged over about 0.1 eV, so beside a steep edge they take in its tail.", "The rest of the states lies in shells that aren't named, such as most elements' outer s, or in no orbital, as between the atoms. Most metals' empty p shells aren't projected on, so their neighbours' counts and shares take in part of that weight.", "The empty d shell of Sr is projected on for the shares, and not for the counts.", "The d shell of Sr is wide enough to take in part of the neighbours' states, so its weight at the Fermi level can be too high.", "These states are calculated without spin–orbit coupling, which would split In 5p."], "structure": {"cell": {"a": 4.633, "c": 11.249}, "sites": [["Sr", "2g", 0, 0.5, 0.2729], ["In", "1a", 0, 0, 0], ["In", "2g", 0, 0.5, 0.8508], ["Ga", "1b", 0.5, 0.5, 0], ["Ga", "1c", 0.5, 0.5, 0.5], ["Ga", "1d", 0, 0, 0.5], ["Ga", "2g", 0, 0.5, 0.6141]], "relaxed_in": "r²SCAN", "starting_structure": "a calculated one from the Alexandria database"}, "values": {"filled_shells": {"In 5s": {"electrons_per_atom": 1.1, "centre_eV": -6.14, "lower_mark_eV": -9.3, "upper_mark_eV": -2.3}, "In 5p": {"electrons_per_atom": 2.3, "centre_eV": -3.24, "lower_mark_eV": -7.7, "upper_mark_eV": -0.8}, "Ga 4s": {"electrons_per_atom": 1.1, "centre_eV": -6.42, "lower_mark_eV": -9.7, "upper_mark_eV": -2.1}, "Ga 4p": {"electrons_per_atom": 2.2, "centre_eV": -3.33, "lower_mark_eV": -8.0, "upper_mark_eV": -0.8}}, "states_at_the_fermi_level_per_eV_per_atom": 0.22, "mean_states_per_eV_per_atom_in_ranges_from_the_fermi_level": {"−1.5 to 0 eV": 0.33, "−0.3 to 0 eV": 0.21, "0 to 0.3 eV": 0.27, "0 to 1.5 eV": 0.4}, "shares_at_the_fermi_level_percent": {"Ga 4p": 39, "In 5p": 28, "Sr 4d": 13, "Ga 4s": 12, "In 5s": 5, "the rest": 4}, "states_at_the_fermi_level_per_eV_per_atom_of_its_element": {"Sr 4d": 0.14, "In 5s": 0.034, "In 5p": 0.2, "Ga 4s": 0.051, "Ga 4p": 0.17}}, "ground_state": {"method": "r²SCAN", "program": "our DFT code", "energy_above_hull_meV_per_atom": 38, "magnetic_order": "none"}, "notes_on_the_results": {"notes": ["Within 1.5 eV of the Fermi level the density of states, per eV and atom and averaged over about 0.1 eV, is highest (0.60) at +0.95 eV. Within 1.5 eV of the Fermi level it is lowest (0.17) at −0.10 eV."]}, "run_times": {"this_property": ["Our DFT code, r²SCAN single point with density of states, 2 runs (10 atoms, 256 k-points, 1,176-point k-mesh for the density of states): 34 to 37 s each on 16 vCPUs (AMD EPYC).", "Of these, the runs added for the analysis of the shells (methods run: r²SCAN) used 9.1 vCPU-minutes.", "Of these, the runs added for the analysis of the Fermi level (methods run: r²SCAN) used 9.9 vCPU-minutes.", "A calculation may also rest on runs that weren't added for it."]}}